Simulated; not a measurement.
{"material": "amorphous LuYO₃ on 4H-SiC", "family": "amorphous insulators on GaN and silicon carbide", "design": {"channel": "4H-SiC", "host": "Y", "guest": "Lu", "share": 0.5, "nitrogen": 0}, "what": "one cell of amorphous LuYO₃", "formula": "Lu20Y20O60", "method": "Quenched from the melt with the learned potential PET-MAD, which also gave the vibrations, and relaxed with its cell in r²SCAN (our DFT code). The gap with vibrations is from one snapshot, so its difference from the gap at rest is noisy. A gap is at Γ. It passes over one filled level for every 20 anions, and up to as many empty ones that are spread over fewer than ten atoms. The optical permittivity is from r²SCAN in VASP.", "check_against_measurements": {"summary": "Barriers for holes were compared with 18 photoemission values from three groups, mostly of simple oxides on GaN. A change of insulator within one group's values was 0.63 eV off, against 1.03 eV for predicting no change, but among the metal oxides alone it was hardly better than predicting no change. Barriers for electrons failed the same check (1.6 eV off, no better than no change), and oxynitrides, the interface's own dipole and the other properties are unchecked.", "properties": {"barrier for holes": {"bar": "missed, with an error in a change of 0.63 eV, where 0.5 was allowed and predicting no change gives 1.03", "least_change_taken_as_resolved": "0.65 eV"}}, "failed": {"barrier for electrons": "an error in a change of 1.63 eV, against a bar of 0.50 and 1.60 for predicting no change"}}, "known_limit": "Against 12 measured cases on GaN and SiC, ten of this method's conduction edges were within about 0.8 eV, as often high as low. MgO's was about 3 eV too low, and that of an oxide of Al and Ti 1.5 eV too high. So a change in the barrier for electrons between insulators was no better than predicting none.", "caveats": ["By our own rule, a cell is partly crystallised if its cations' strongest Bragg peak is over half a perfect crystal's. Glassy ones have 0.15 to 0.4 of it, and some lie between.", "The hybrid's gaps of these glasses can miss those of real films by about 2 eV either way. Silica's is 9.9 eV against a measured 8.9 (Afanas'ev and Stesmans, 2000), and MgO's barriers on GaN are 2.3 eV for holes and 0.1 for electrons, against a measured 1.2 and 2.8 (Supardan and colleagues, 2019)."], "quench_ps": 13.8, "partly_crystallised": false, "density_g_cm3": 6.923, "optical_permittivity_zz": 3.64, "gap_ev": {"r2scan": 4.006, "hse06": 5.083, "dielectric_dependent_pbe0": 6.041, "dielectric_dependent_pbe0_with_vibrations": 5.858}, "cations": {"Lu": {"anions_around": 5.9, "median_bond_angstrom": 2.213}, "Y": {"anions_around": 5.9, "median_bond_angstrom": 2.28}}, "largest_force_left_ev_angstrom": 0.026, "structure_from_learned_potential": {"lattice_angstrom": [[11.414, 0.0, 0.0], [0.0, 11.414, 0.0], [0.0, 0.0, 11.414]], "sites_fractional": [["O", 0.8744, 0.4346, 0.3055], ["Y", 0.7969, 0.2636, 0.2646], ["O", 0.0689, 0.071, 0.4686], ["O", 0.1674, 0.2635, 0.3096], ["Lu", 0.087, 0.515, 0.9824], ["Y", 0.6363, 0.9107, 0.6192], ["O", 0.011, 0.673, 0.8867], ["Y", 0.4916, 0.1573, 0.8867], ["O", 0.6931, 0.7285, 0.5989], ["O", 0.514, 0.7368, 0.972], ["Lu", 0.763, 0.5549, 0.2111], ["O", 0.7745, 0.9174, 0.4586], ["Y", 0.2409, 0.2779, 0.0872], ["O", 0.8513, 0.907, 0.9309], ["O", 0.6465, 0.2596, 0.836], ["Lu", 0.3609, 0.5513, 0.3219], ["Lu", 0.6187, 0.6381, 0.4398], ["Lu", 0.2011, 0.1088, 0.821], ["O", 0.458, 0.4857, 0.7392], ["Lu", 0.0033, 0.3038, 0.7984], ["O", 0.9198, 0.4307, 0.9258], ["O", 0.2631, 0.9442, 0.694], ["Y", 0.9088, 0.051, 0.071], ["Lu", 0.288, 0.4051, 0.7886], ["O", 0.0995, 0.3905, 0.1141], ["O", 0.0537, 0.6345, 0.1376], ["O", 0.3313, 0.7138, 0.2197], ["O", 0.907, 0.1687, 0.8974], ["O", 0.4368, 0.6063, 0.4939], ["Y", 0.6824, 0.8261, 0.9936], ["Y", 0.3672, 0.7601, 0.5912], ["O", 0.7406, 0.6425, 0.8469], ["Lu", 0.8921, 0.5577, 0.7879], ["O", 0.4765, 0.9189, 0.5192], ["O", 0.0724, 0.1648, 0.6905], ["O", 0.6132, 0.2358, 0.2735], ["O", 0.7844, 0.064, 0.6575], ["O", 0.0358, 0.389, 0.4876], ["O", 0.2704, 0.3984, 0.5938], ["Y", 0.8466, 0.4354, 0.5121], ["Lu", 0.5319, 0.3819, 0.1815], ["Lu", 0.7491, 0.8362, 0.2893], ["Lu", 0.466, 0.417, 0.5631], ["O", 0.7364, 0.951, 0.1473], ["O", 0.5803, 0.7867, 0.3242], ["O", 0.7849, 0.7184, 0.1242], ["Y", 0.8817, 0.7579, 0.5324], ["O", 0.5347, 0.2257, 0.5623], ["Lu", 0.5994, 0.6161, 0.7337], ["Y", 0.07, 0.434, 0.2922], ["O", 0.3715, 0.4741, 0.1497], ["O", 0.2704, 0.7955, 0.9443], ["O", 0.9897, 0.8752, 0.6648], ["O", 0.8456, 0.3672, 0.7001], ["O", 0.1233, 0.122, 0.097], ["O", 0.7973, 0.6634, 0.3753], ["O", 0.2639, 0.5236, 0.9325], ["Y", 0.1414, 0.7573, 0.2822], ["Lu", 0.1326, 0.911, 0.5383], ["O", 0.5329, 0.0175, 0.7492], ["O", 0.7691, 0.1809, 0.0913], ["O", 0.7074, 0.409, 0.108], ["Lu", 0.7029, 0.2367, 0.6588], ["O", 0.0238, 0.8911, 0.1365], ["O", 0.6506, 0.4861, 0.5658], ["Y", 0.5952, 0.0861, 0.1387], ["O", 0.0202, 0.8188, 0.4175], ["Lu", 0.4671, 0.1946, 0.3862], ["Y", 0.1636, 0.2446, 0.5172], ["O", 0.085, 0.969, 0.8869], ["Y", 0.2016, 0.9493, 0.054], ["O", 0.5008, 0.7762, 0.7286], ["O", 0.9358, 0.5895, 0.6035], ["O", 0.1777, 0.281, 0.9006], ["Y", 0.1292, 0.5376, 0.577], ["O", 0.4619, 0.239, 0.0643], ["O", 0.1954, 0.7051, 0.6491], ["Lu", 0.9209, 0.0115, 0.7874], ["O", 0.919, 0.1108, 0.2769], ["Y", 0.4079, 0.8801, 0.3253], ["O", 0.2642, 0.8197, 0.4418], ["O", 0.5934, 0.5363, 0.2821], ["O", 0.097, 0.4654, 0.7589], ["O", 0.4286, 0.3748, 0.3699], ["O", 0.5617, 0.9826, 0.9782], ["Y", 0.8783, 0.0756, 0.476], ["Lu", 0.4339, 0.8821, 0.874], ["Y", 0.1338, 0.7974, 0.801], ["Lu", 0.9475, 0.7573, 0.042], ["O", 0.4726, 0.0452, 0.2717], ["Lu", 0.111, 0.0881, 0.2829], ["O", 0.3534, 0.2105, 0.7564], ["O", 0.31, 0.1312, 0.4705], ["O", 0.3306, 0.0393, 0.9394], ["O", 0.2294, 0.9413, 0.2432], ["Y", 0.4005, 0.072, 0.6231], ["Lu", 0.7751, 0.31, 0.959], ["O", 0.7943, 0.2473, 0.4729], ["Y", 0.3648, 0.6422, 0.0407], ["O", 0.1793, 0.5711, 0.3737]]}, "structure_after_r2scan": {"lattice_angstrom": [[11.549, -0.227, 0.11], [-0.227, 11.254, -0.216], [0.11, -0.216, 11.519]], "sites_fractional": [["O", 0.8724, 0.4329, 0.3164], ["Y", 0.7804, 0.2641, 0.2691], ["O", 0.0621, 0.071, 0.4563], ["O", 0.1704, 0.2563, 0.325], ["Lu", 0.0832, 0.5195, 0.9865], ["Y", 0.6434, 0.9182, 0.61], ["O", 0.0102, 0.6751, 0.8856], ["Y", 0.4944, 0.1605, 0.8849], ["O", 0.6998, 0.7357, 0.5976], ["O", 0.5095, 0.7315, 0.9759], ["Lu", 0.7794, 0.5568, 0.2138], ["O", 0.781, 0.924, 0.4539], ["Y", 0.253, 0.3076, 0.0727], ["O", 0.8505, 0.906, 0.9278], ["O", 0.6437, 0.2759, 0.8395], ["Lu", 0.3498, 0.5436, 0.3288], ["Lu", 0.6221, 0.6419, 0.437], ["Lu", 0.2037, 0.1074, 0.8258], ["O", 0.4519, 0.4973, 0.7335], ["Lu", 0.0003, 0.299, 0.7938], ["O", 0.9203, 0.4327, 0.9277], ["O", 0.2677, 0.9369, 0.6923], ["Y", 0.8864, 0.0546, 0.0663], ["Lu", 0.285, 0.407, 0.7832], ["O", 0.1025, 0.4026, 0.1238], ["O", 0.0627, 0.6589, 0.1269], ["O", 0.334, 0.7047, 0.23], ["O", 0.9035, 0.1678, 0.9007], ["O", 0.4393, 0.6085, 0.4874], ["Y", 0.6852, 0.8143, 0.9863], ["Y", 0.3686, 0.7612, 0.5947], ["O", 0.7372, 0.6463, 0.8459], ["Lu", 0.8885, 0.5571, 0.791], ["O", 0.4801, 0.9217, 0.52], ["O", 0.0712, 0.1466, 0.6957], ["O", 0.5978, 0.2309, 0.2732], ["O", 0.7993, 0.0641, 0.6571], ["O", 0.0251, 0.3701, 0.5004], ["O", 0.2688, 0.3954, 0.5905], ["Y", 0.8384, 0.4288, 0.523], ["Lu", 0.5357, 0.3824, 0.1851], ["Lu", 0.7485, 0.842, 0.285], ["Lu", 0.465, 0.42, 0.5588], ["O", 0.7228, 0.9497, 0.1412], ["O", 0.5822, 0.7903, 0.3283], ["O", 0.793, 0.7208, 0.1191], ["Y", 0.8873, 0.761, 0.5308], ["O", 0.5204, 0.2319, 0.5501], ["Lu", 0.6022, 0.6224, 0.7269], ["Y", 0.0633, 0.4072, 0.3052], ["O", 0.3773, 0.4698, 0.1532], ["O", 0.269, 0.7862, 0.9488], ["O", 0.0052, 0.8712, 0.6642], ["O", 0.8419, 0.3634, 0.704], ["O", 0.1689, 0.1339, 0.1008], ["O", 0.8004, 0.6771, 0.3698], ["O", 0.2643, 0.5009, 0.9493], ["Y", 0.1448, 0.7466, 0.29], ["Lu", 0.1421, 0.9281, 0.5342], ["O", 0.5663, 0.0658, 0.7193], ["O", 0.7526, 0.1817, 0.0911], ["O", 0.7129, 0.4086, 0.1121], ["Lu", 0.6855, 0.2203, 0.6643], ["O", 0.0132, 0.9276, 0.1349], ["O", 0.6479, 0.495, 0.5681], ["Y", 0.5823, 0.0813, 0.1313], ["O", 0.0297, 0.817, 0.4219], ["Lu", 0.4455, 0.19, 0.3789], ["Y", 0.1631, 0.237, 0.5162], ["O", 0.0884, 0.9652, 0.8917], ["Y", 0.2063, 0.952, 0.0544], ["O", 0.5103, 0.7911, 0.727], ["O", 0.9353, 0.5911, 0.6071], ["O", 0.1681, 0.2814, 0.8947], ["Y", 0.1247, 0.5311, 0.5815], ["O", 0.4657, 0.2395, 0.0611], ["O", 0.2163, 0.6797, 0.6685], ["Lu", 0.9295, 0.0083, 0.7837], ["O", 0.9145, 0.1293, 0.2711], ["Y", 0.4073, 0.8726, 0.3315], ["O", 0.2649, 0.8121, 0.4502], ["O", 0.6118, 0.5317, 0.2855], ["O", 0.0972, 0.4629, 0.7603], ["O", 0.4229, 0.3738, 0.3669], ["O", 0.5672, 0.9804, 0.9592], ["Y", 0.8789, 0.0888, 0.4761], ["Lu", 0.4321, 0.8688, 0.8814], ["Y", 0.1378, 0.7954, 0.7959], ["Lu", 0.954, 0.7746, 0.0396], ["O", 0.4561, 0.037, 0.2604], ["Lu", 0.1015, 0.0796, 0.2685], ["O", 0.3561, 0.2156, 0.7633], ["O", 0.2991, 0.1058, 0.4792], ["O", 0.338, 0.0312, 0.9267], ["O", 0.2199, 0.9265, 0.2439], ["Y", 0.4059, 0.0753, 0.6241], ["Lu", 0.774, 0.3103, 0.9604], ["O", 0.7746, 0.2445, 0.475], ["Y", 0.3611, 0.6373, 0.049], ["O", 0.1702, 0.5571, 0.3776]]}, "run_times": ["r²SCAN and HSE06 on the channel's crystal in our DFT code (8 atoms): 8 s on 16 vCPUs (Intel Xeon).", "melt, quench and vibrations of the glass with PET-MAD, 6 runs (100 atoms): 643 to 2,662 s each on 4 vCPUs (AMD EPYC, Intel Xeon).", "r²SCAN relaxation of the glass in our DFT code, 6 runs (100 atoms): 148 to 822 s each on 16 vCPUs (AMD EPYC, Intel Xeon).", "levels of the glass in our DFT code, once with HSE06 and twice with dielectric-dependent PBE0, 6 runs (100 atoms): 433 to 948 s each on 16 vCPUs (AMD EPYC, Intel Xeon).", "melt and quench of the insulator on the channel with PET-MAD, 10 runs (270 atoms): 954 to 1,884 s each on 16 vCPUs (AMD EPYC).", "r²SCAN relaxation of the stack in our DFT code, 10 runs (366 atoms): 256 to 1,182 s each on 16 vCPUs (AMD EPYC, Intel Xeon)."]}